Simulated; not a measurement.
{"formula": "RbBa2(N3)5", "space_group": "P2/c", "property": "surface energy and band edges", "of": {"face": "(1 0 -2)", "terminations": ["N, with RbN at 0.24 Å beneath it as cut", "N, with N at 0.80 Å and Ba at 1.40 Å beneath it as cut"]}, "method": {"name": "r²SCAN on a slab, with HSE06 for the band edges that are marked so", "program": "dft", "known_error": "In our tests on ten faces, ionisation energies were on average 0.4 eV off in HSE06 and 0.8 in r²SCAN, and up to 1.1 and 1.7 too low (MgO), and seven faces' affinities 0.3 and 0.4 eV off on average, and up to 0.9 and 1.2; the surface energy is untested."}, "notes": ["The band edges are the crystal's own, and leave out the face's states in the gap, which either side may hold.", "The cut breaks 12.1 Rb–N (3.05 to 3.33 Å) and 9.7 Ba–N (2.89 to 3.04 Å) bonds per nm², for the two new faces together.", "The slab's two sides differ, so its energy and stress are their means, and any pair of numbers is in the order of the terminations.", "The slab is bare and stoichiometric. A learned potential (PET-OMat) chose its cut and starting positions, from which r²SCAN relaxed it, with its middle held. A reconstruction may have been missed.", "The remaining notes are on the crystal's structure and ground state.", "r²SCAN makes azides too stable beside N₂. So an azide can seem stable though the real one would release energy by giving off N₂.", "The gap in r²SCAN is typically 20 to 30% too narrow, by our tests."], "values": {"mean_surface_energy_J_per_m2": 0.25, "ionisation_energy_eV": [5.81, 5.81], "electron_affinity_eV": [1.54, 1.53], "ionisation_energy_hse06_eV": [6.33, 6.33], "electron_affinity_hse06_eV": [1.23, 1.24], "filled_surface_states_above_valence_top_eV": 0.21, "mean_tensile_surface_stress_averaged_over_directions_N_per_m": 0.3, "outer_atoms_move_out_from_slab_middle_A": [{"N": -0.01}, {"N": -0.28}]}, "structure": {"cell": {"a": 8.705, "b": 5.642, "c": 14.606, "beta": 126.47}, "sites": [["Rb", "2e", 0, 0.0785, 0.25], ["Ba", "4g", 0.3126, 0.4974, 0.0502], ["N", "2a", 0, 0, 0], ["N", "2d", 0.5, 0, 0], ["N", "2f", 0.5, 0.0046, 0.25], ["N", "2f", 0.5, 0.2122, 0.25], ["N", "2f", 0.5, 0.7968, 0.25], ["N", "4g", 0.0889, 0.4937, 0.1365], ["N", "4g", 0.1336, 0.0037, 0.9985], ["N", "4g", 0.1626, 0.4398, 0.7305], ["N", "4g", 0.2353, 0.3751, 0.8239], ["N", "4g", 0.4277, 0.1733, 0.4468]], "relaxed_in": "r²SCAN", "starting_structure": "a measured one from the Crystallography Open Database", "slab": {"atoms": 108, "thickness_A": 21.0, "surface_cell": {"a": 5.64, "b": 14.63, "gamma": 90.0}}}, "ground_state": {"method": "r²SCAN", "program": "dft", "energy_above_hull_meV_per_atom": 49, "magnetic_order": "none"}, "run_times": {"this_property": ["The learned potential PET-OMat, first guess at the structure, which DFT may not use (36 atoms): 16 s on 4 vCPUs (AMD EPYC).", "The learned potential PET-OMat, screening and relaxations of candidate slabs, 5 runs: from 10 s (at most 128 atoms) to 19 min (at most 128 atoms, 14 faces) on 16 vCPUs, summing to 33 min.", "r²SCAN single point, 13 runs: from 9 s (36 atoms, 36 k-points) to 78 s (108 atoms, 8 k-points, cell with vacuum) on 16 vCPUs, summing to 7.9 min.", "r²SCAN relaxation in a fixed cell, 6 runs (cell with vacuum): from 40 s (36 atoms, 6 k-points, 9 steps) to 6.3 min (216 atoms, 4 k-points, 10 steps) on 16 vCPUs (Intel Xeon), summing to 14 min.", "r²SCAN single point with band energies, 3 runs (cell with vacuum): from 3.6 min (72 atoms, 12 k-points, bands at 29 k-points) to 10 min (216 atoms, 4 k-points, bands at 14 k-points) on 16 vCPUs (Intel Xeon), summing to 19 min.", "r²SCAN single point with band energies, 2 runs (36 atoms, bands at 1 k-point): 18 s (12 k-points) and 20 s (18 k-points) on 4 vCPUs (Intel Xeon).", "HSE06 single point with band energies (36 atoms, 12 k-points, bands at 1 k-point): 13 s on 16 vCPUs (AMD EPYC).", "HSE06 single point, 2 runs (cell with vacuum): 2.6 min (72 atoms, 3 k-points) and 3.6 min (144 atoms, 1 k-point) on 16 vCPUs (Intel Xeon).", "Together these used 21 vCPU-hours.", "These runs were for 3 cuts of its faces together."]}}